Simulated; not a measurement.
{"formula": "YAg3F7", "space_group": "Cm", "property": "magnetic moments under pressure", "method": {"name": "r²SCAN, from cells of slightly less and more volume with the shape and atoms relaxed, at 0 K", "program": "dft", "known_error": "In our tests of r²SCAN on three strongly magnetic metals, the net moment's fall with pressure was within 12% of the measured one in two of them, but three times too small in YFe₂, and in 29 crystals whose d ln m/d ln V was 1 or more, another meta-GGA found no magnetic order in half, and typically differed by a factor of two in the rest."}, "notes": ["The remaining notes are on the crystal's structure and ground state.", "Without a U, r²SCAN can turn an insulating oxide or halide with moments into a metal.", "r²SCAN can give a metal moments that are too large, or that the real one lacks, and can choose the wrong order."], "caution": "Some of these results are doubtful; see the notes after them.", "structure": {"cell": {"a": 8.05, "b": 7.636, "c": 6.444, "beta": 122.92}, "sites": [["Ag", "2a", 0, 0, 0], ["Ag", "4b", 0.0059, 0.2676, 0.4922], ["Y", "2a", 0.4503, 0, 0.9572], ["F", "2a", 0.1223, 0, 0.6839], ["F", "2a", 0.3344, 0, 0.213], ["F", "2a", 0.6806, 0, 0.8762], ["F", "4b", 0.1118, 0.2884, 0.2317], ["F", "4b", 0.3825, 0.2403, 0.7298]], "relaxed_in": "r²SCAN", "starting_structure": "a calculated one from the Alexandria database"}, "values": {"log_moment_slope_with_log_volume": -0.01, "hydrostatic_bulk_modulus_GPa": 58.4}, "ground_state": {"method": "r²SCAN", "program": "dft", "energy_above_hull_meV_per_atom": 70, "magnetic_order": "ferromagnetic", "kind_of_order_is_decided_in_this_method": false}, "notes_on_the_results": {"notes": ["With 2% less and more volume (steps of 0.02 in ln V), and the shape and atoms relaxed, in the same magnetic order, the pressure changes by +1.21 and −1.12 GPa, which is a bulk modulus of 58.4 GPa. Each 1% of volume changes a by 0.34%, b by 0.28% and c by 0.37%, and the angles too.", "The integral of the spin density's size, which is 0.10 μB per atom, changes by 0.00% when squeezed and by −0.03% when stretched, so d ln m/d ln V is −0.01. The net moment doesn't change.", "In this method a strain lowers the structure's energy, so it is mechanically unstable, and these results are for it with its symmetry kept.", "The remaining notes are on the crystal's structure and ground state.", "Started from a learned potential's guess instead, DFT relaxes the crystal into another form, with space group Cm and 15.08 Å³ per atom, which is 5 meV per atom lower, and which the energy above the hull doesn't count.", "The magnetic order is undecided, since the lowest states are too close to rank with confidence.", "The ground state's Fermi level lies about 0.2 eV below a gap of about 2.3 eV, with 1 hole between them for every 11 atoms."]}, "run_times": {"this_property": ["r²SCAN relaxation in a fixed cell, 9 runs (11 atoms, 567 k-points, spin-polarised): from 54 s (2 steps) to 1.9 min (5 steps) on 16 vCPUs (AMD EPYC), summing to 13 min."]}}